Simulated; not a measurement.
{"formula": "Y3SnN2", "space_group": "P6_3/mmc", "property": "electric field gradients and quadrupole couplings", "method": {"name": "r²SCAN", "program": "dft", "known_error": "In our tests on 74 crystals, 83 quadrupole couplings of various elements lay typically 10% from the measured ones, and within 25% four times in five, though small ones can be far off."}, "notes": ["The gradients are for atoms at rest. Vzz is the tensor's principal value of largest size. A coupling is the size of eQVzz/h, for the isotope's tabulated quadrupole moment Q (Stone, IAEA, INDC(NDS)-0833, 2021). A site's number counts its element's sites in the structure's order.", "Spin–orbit coupling is left out, which can move the gradients at and beside Sn. In our tests it moved some heavy elements' by next to nothing, and Bi's in Bi₂Se₃ by over half."], "caution": "Some of these results are doubtful; see the notes after them.", "values": {"sites": {"Y1": {"Vzz_1e21_V_per_m2": 0.0}, "Y2": {"Vzz_1e21_V_per_m2": 1.64, "asymmetry": 0.0}, "Sn": {"Vzz_1e21_V_per_m2": -35.2, "asymmetry": 0.0}, "N": {"Vzz_1e21_V_per_m2": 0.35, "asymmetry": 0.0, "Vzz_axis": "along c", "isotope": "14N", "quadrupole_coupling_size_MHz": 0.171, "highest_NQR_line_MHz": 0.128}}}, "structure": {"cell": {"a": 3.516, "c": 20.919}, "sites": [["Y", "2a", 0, 0, 0], ["Y", "4f", "1/3", "2/3", 0.1291], ["Sn", "2b", 0, 0, 0.25], ["N", "4f", "1/3", "2/3", 0.5695]], "relaxed_in": "r²SCAN", "starting_structure": "a calculated one from the Open Quantum Materials Database"}, "ground_state": {"method": "r²SCAN", "program": "dft", "energy_above_hull_meV_per_atom": 51, "magnetic_order": "none"}, "notes_on_the_results": {"notes": ["By Löwdin's projections, N's p orbital along the axis of Vzz holds 1.41 electrons, and the two across it 1.42 each on average. These counts move charge from anions to cations, so they compare only between sites with like neighbours, and to about 0.03 electron. In our tests an imbalance of under 0.2 electron followed the gradient poorly.", "At Y1, Vzz is under 0.005 in size, and is counted as zero.", "At Y2 and Sn, a coarser mesh of k-points may change the gradient by up to a quarter, or by 0.04 × 10²¹ V/m² where it is small."]}, "run_times": {"this_property": ["r²SCAN single point with electric field gradients (12 atoms, 972 k-points): 7 s on 16 vCPUs (AMD EPYC).", "r²SCAN single point with electric field gradients (12 atoms, 588 k-points): 16 s on 4 vCPUs (AMD EPYC).", "r²SCAN single point (12 atoms, 588 k-points): 23 s on 4 vCPUs (AMD EPYC).", "Together these used 4.5 vCPU-minutes."]}}